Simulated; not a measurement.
{"formula": "Co2ZnGa", "space_group": "I4/mmm", "property": "magnetocrystalline anisotropy and orbital moments", "method": {"name": "r²SCAN with spin–orbit coupling, in the projected form, by second variation, summed by tetrahedra", "program": "dft", "known_error": "On 20 ferromagnetic metals in our tests, given their measured structures and orders, it had the measured easy direction for 16 and the anisotropy constant within a factor of two for 10, but another order can reverse its sign. r²SCAN has no unique form for spins that can tilt. On 60 random magnets with small cells, in the DFT code but with smearing, older PAW data and coarser k-meshes, the spin–orbit part in its multicollinear form, which we trust less, differed from the projected form's by a median of 21%, and had the other sign for 6. In the projected form, second variation came within 10% of self-consistent runs for 56 of the 58 of those that had both."}, "notes": ["In the calculated order, spins are opposed in all of the Co–Co pairs at 2.81 Å and in none at 2.98 Å. The real crystal's pattern can be another.", "The remaining notes are on the crystal's structure and ground state.", "r²SCAN puts the magnetic metals Cr, Fe and Co too low in energy beside many of their compounds, so one that has been made can seem unstable, most of all where that element is among its competing phases.", "r²SCAN can give a metal moments that are too large, or that the real one lacks, and can choose the wrong order."], "caution": "The crystal's structure or ground state is in some doubt; see the notes after the results.", "structure": {"cell": {"a": 3.971, "c": 5.958}, "sites": [["Co", "4d", 0, 0.5, 0.25], ["Zn", "2a", 0, 0, 0], ["Ga", "2b", 0, 0, 0.5]], "relaxed_in": "r²SCAN", "starting_structure": "a calculated one from the Open Quantum Materials Database"}, "values": {"anisotropy_constant_MJ_per_m3": 2.68, "anisotropy_energy_meV_per_magnetic_atom": 0.39, "easy_axis": "c", "direction_is_clear_of_the_k_point_error": true, "orbital_moments_μB": {"spins along c": {"Co": 0.086}, "spins along a": {"Co": 0.054}}}, "ground_state": {"method": "r²SCAN", "program": "dft", "energy_above_hull_meV_per_atom": 49, "magnetic_order": "antiferromagnetic"}, "notes_on_the_results": {"notes": ["Spin–orbit coupling is added to the collinear state by second variation. In r²SCAN the spin moments within atomic spheres are Co ±1.20 μB.", "The easy axis is c. Spins at right angles to it, along a, cost 0.392 meV per magnetic atom more, so K = 2.68 MJ/m³, to within about 0.05 from the k-points and how they are summed.", "In meV per magnetic atom, the energy along a less that along c is made of +0.393 from spin–orbit coupling in second variation with smearing, −0.010 from removing the smearing and +0.010 from the dipolar fields between the atoms (without a sample's shape). Half the change in each element's spin–orbit energy is Co +0.399, Zn −0.017, Ga −0.001. That splits what two elements cause together equally between them, and would add up to the first part if second order were exact.", "Orbital moments are means over a site's atoms, projected on orthogonalised (Löwdin) atomic orbitals, in second variation, and positive where parallel to the atom's spin.", "The dipolar part is summed over the spin density of the run without spin–orbit coupling. It leaves out each atom's field on itself, taking an atom to be all the points that lie nearest to it. With touching spheres as the atoms, it would be +0.008 meV per magnetic atom, in place of +0.010.", "In its projected form, r²SCAN sees the spin density only along the direction that is being tested, so a tilt of the spins away from that direction has no exchange field.", "By the DFT code's own check, the state without spin–orbit coupling may be unstable. No lower one was sought, and it could have another anisotropy.", "The finest k-mesh has 4,000 points. The directions' energies are summed on it by tetrahedra, which have no smearing but converge more slowly with the k-mesh. The density, the spin and orbital moments and the elements' shares have a Gaussian smearing of 0.1 eV. The PAW data and the cutoff, of 561 eV, are the defaults of the DFT code.", "The anisotropy is for 0 K, and includes the dipolar energy. We haven't tested the orbital moments against measurements. The anisotropy belongs to the distorted crystal, and can be quite different in space group Fm-3m, with which the relaxation began.", "The remaining notes are on the crystal's structure and ground state.", "The crystal's relaxation began in space group Fm-3m with 4 atoms in the primitive cell, and didn't keep that symmetry.", "Against the structure on which the magnetic orders were first compared, the lowest one's relaxation strains the crystal by up to 4.9%."]}, "run_times": {"this_property": ["r²SCAN single point (8 atoms, 500 k-points, spin-polarised): 11 s on 4 vCPUs (Intel Xeon).", "NumPy and SciPy, dipolar sum over the spin density: 2 s on 4 vCPUs (Intel Xeon).", "r²SCAN single point with force-theorem magnetic anisotropy, continued from the converged state (8 atoms, 500 k-points, 4,000-point k-mesh for the non-self-consistent bands, spin-polarised): 2.0 min on 4 vCPUs (Intel Xeon).", "Together these used 8.7 vCPU-minutes."]}}